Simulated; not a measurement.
{"formula": "BaAuZnGe2", "space_group": "I-4m2", "property": "electric field gradients and quadrupole couplings", "method": {"name": "r²SCAN", "program": "dft", "known_error": "These runs use's own PAW data, which differ from the ground state's."}, "notes": ["The gradients are for atoms at rest. Vzz is the tensor's principal value of largest size. A coupling is the size of eQVzz/h, for the isotope's tabulated quadrupole moment Q (Stone, IAEA, INDC(NDS)-0833, 2021).", "Spin–orbit coupling is left out, which can move the gradients at and beside Au. In our tests it moved some heavy elements' by next to nothing, and Bi's in Bi₂Se₃ by over half."], "caution": "Some of these results are doubtful; see the notes after them.", "values": {"sites": {"Ba": {"Vzz_1e21_V_per_m2": 1.05, "asymmetry": 0.0, "isotope": "137Ba", "quadrupole_coupling_size_MHz": 6.0, "highest_NQR_line_MHz": 3.0}, "Au": {"Vzz_1e21_V_per_m2": -7.52, "asymmetry": 0.0, "Vzz_axis": "along c", "isotope": "197Au", "quadrupole_coupling_size_MHz": 99.4, "highest_NQR_line_MHz": 49.7}, "Zn": {"Vzz_1e21_V_per_m2": -2.57, "asymmetry": 0.0, "isotope": "67Zn", "quadrupole_coupling_size_MHz": 7.58, "highest_NQR_line_MHz": 2.27}, "Ge": {"Vzz_1e21_V_per_m2": 5.76, "asymmetry": 0.54, "isotope": "73Ge", "quadrupole_coupling_size_MHz": 27.3, "highest_NQR_line_MHz": 4.44}}}, "structure": {"cell": {"a": 4.535, "c": 10.772}, "sites": [["Ba", "2a", 0, 0, 0], ["Au", "2c", 0, 0.5, 0.25], ["Zn", "2d", 0, 0.5, 0.75], ["Ge", "4e", 0, 0, 0.3783]], "relaxed_in": "r²SCAN", "starting_structure": "a calculated one from the Alexandria database"}, "ground_state": {"method": "r²SCAN", "program": "dft", "energy_above_hull_meV_per_atom": 25, "magnetic_order": "none"}, "notes_on_the_results": {"notes": ["By Löwdin's projections in the DFT code, Au's d orbitals hold 9.63 electrons, and dxy + dx²−y² − (dxz + dyz)/2 − dz² is +0.02, with z along the axis of Vzz. These counts move charge from anions to cations, so they compare only between sites with like neighbours, and to about 0.03 electron. A positive imbalance makes Vzz more positive, but uneven p orbitals, which aren't counted, often outweigh it.", "The gradient at Au is less sure than the known error says. Those of linear gold(I) were 11 to 38% too small, and those of square-planar gold(III) up to 1.9 mm/s off, most of all where the measured one is near zero.", "At Ba, Zn and Ge, a coarser mesh of k-points may change the gradient by up to a quarter, or by 0.04 × 10²¹ V/m² where it is small."]}, "run_times": {"this_property": ["r²SCAN single point with electric field gradients (5 atoms, 3,888 k-points): 70 s on 4 vCPUs (Intel Xeon).", "r²SCAN single point with electric field gradients on a coarser k-mesh as a check (5 atoms, 1,600 k-points): 39 s on 4 vCPUs (Intel Xeon).", "r²SCAN single point (5 atoms, 864 k-points): 26 s on 4 vCPUs (AMD EPYC).", "Together these used 9.0 vCPU-minutes."]}}